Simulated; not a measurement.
{"formula": "MgFeAlO4", "space_group": "P4_122", "property": "magnetic ground state among collinear orders", "method": {"name": "r²SCAN+U (U = 2.5 eV on Fe)", "program": "dft", "known_error": "On oxides and halides with a U in our tests, it told rightly whether a magnet has a net moment or is an antiferromagnet in 158 of 184, missed measured ordered moments by 0.3 μB on average, and gave an order to 10 of 11 that really have none. Its competing phases and elements may have used any of our builds. Put on one zero, their energies agreed within 0.13 meV per atom in nine of ten, but about one magnetic run in fifty ended in another state."}, "notes": ["The moments are spins alone, and a site's is that within a sphere whose radius is about 0.4 of its atom's shortest bond.", "A label such as O1 counts that element's sites, in the structure's order.", "In our tests on oxides, the gap in r²SCAN with a U missed measured ones by 0.5 eV on average, and was about as often too wide as too narrow."], "caution": "Some of these results are doubtful; see the notes after them.", "structure": {"cell": {"a": 5.821, "c": 8.227}, "sites": [["Mg", "4a", 0, 0.2443, 0], ["Fe", "4b", 0.5, 0.2411, 0], ["Al", "4c", 0.2516, 0.2516, 0.375], ["O", "8d", 0.0018, 0.2546, 0.7489], ["O", "8d", 0.2541, 0.4955, 0.9965]], "relaxed_in": "r²SCAN+U (U = 2.5 eV on Fe)", "starting_structure": "a calculated one from the Open Quantum Materials Database"}, "values": {"magnetic_order": "antiferromagnetic", "kind_of_order_is_decided_in_this_method": true, "net_moment_μB_per_formula_unit": 0.0, "site_moments_μB": {"Fe": [4.0, -4.0], "O1": [0.1, -0.1], "O2": [0.17, -0.17]}, "list_of_orders": [{"order": "the ground state's order (spins opposed in none of the Fe–Fe pairs at 2.96 Å and all at 4.98 Å)", "energy_meV_per_magnetic_atom": -6.4}, {"order": "parallel spins", "energy_meV_per_magnetic_atom": 0}, {"order": "spins opposed in half of the Fe–Fe pairs at 2.96 Å and none at 4.98 Å", "energy_meV_per_magnetic_atom": 1.1}, {"order": "spins opposed in half of the Fe–Fe pairs at 2.96 Å and all at 4.98 Å", "energy_meV_per_magnetic_atom": 5.7}, {"order": "spins opposed in all of the Fe–Fe pairs at 2.96 Å and all at 4.98 Å", "energy_meV_per_magnetic_atom": 8.1}]}, "measured": ["Measured on MgAlFeO4 (spinel, Fd-3m): saturation moment per atom 0.043 μB."], "ground_state": {"method": "r²SCAN+U", "program": "dft", "energy_above_hull_meV_per_atom": 48}, "notes_on_the_results": {"notes": ["By their coarse meshes of k-points, the list's energies can be several meV off.", "Another structure of this formula, one from the Materials Project in space group Imma, lies 17 meV per atom below the crystal.", "Spins are parallel out to 2.96 Å, and opposed in all of the Fe–Fe pairs at 4.98 Å and in all at 5.01 Å. The spins form (110) layers 2.0 to 2.1 Å apart, two up and two down.", "This is the lowest state found from eight collinear starts. The list's distances and energies, per Fe, are from rougher runs with fewer k-points, on the structure relaxed from parallel spins. With the full k-points, and relaxed only where that promised a gain, this state lies 6.4 meV per Fe below parallel spins. Relaxing this order promised next to no gain, so its structure is the one to which the parallel start relaxed. The list leaves out further states, from +6.2 up."]}}